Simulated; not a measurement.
{"formula": "CsTlSc2S4", "space_group": "P-6m2", "property": "effective masses", "method": {"name": "r²SCAN without spin–orbit coupling or phonons, as the bare bands' conductivity masses, averaged over each edge's carriers at 300 K", "program": "The DFT code and BoltzTraP2 26.3.1", "known_error": "In our tests against HSE06 with spin–orbit coupling, r²SCAN's mean masses were 8% off for the electrons of 12 semiconductors and 13% off for the holes of nine, which were mostly too light."}, "notes": ["A carrier's mass is the harmonic mean over directions.", "The distance to the next band is the least at one k-point, among the states within 0.1 eV of the edge.", "Spin–orbit coupling on its heavy atoms can change the masses markedly.", "The remaining notes are on the crystal's structure and ground state.", "The gap in r²SCAN is typically 20 to 30% too narrow, by our tests."], "caution": "Some of these results are doubtful; see the notes after them.", "values": {"electron_mass_mₑ": 0.9, "electron_masses_by_direction_mₑ": {"in the ab plane": 0.61, "along c": 15}, "electron_density_of_states_mass_mₑ": 2.4, "effective_density_of_conduction_states_at_300_K_per_cm3": 9.6e+19, "conduction_bottom_at": "M", "distance_to_the_next_conduction_band_eV": 0.12, "hole_mass_mₑ": 0.78, "hole_masses_by_direction_mₑ": {"in the ab plane": 1.6, "along c": 0.39}, "hole_density_of_states_mass_mₑ": 1.1, "effective_density_of_valence_states_at_300_K_per_cm3": 2.7e+19, "valence_top_at": "A", "distance_to_the_next_valence_band_eV": 0.45}, "structure": {"cell": {"a": 3.834, "c": 15.414}, "sites": [["Cs", "1a", 0, 0, 0], ["Tl", "1d", "1/3", "2/3", 0.5], ["Sc", "2i", "2/3", "1/3", 0.2594], ["S", "2g", 0, 0, 0.3498], ["S", "2h", "1/3", "2/3", 0.1687]], "relaxed_in": "r²SCAN", "starting_structure": "a calculated one from the Open Quantum Materials Database"}, "ground_state": {"method": "r²SCAN", "program": "dft", "energy_above_hull_meV_per_atom": 8, "magnetic_order": "none"}, "notes_on_the_results": {"notes": ["With spin–orbit coupling the conduction bottom is at H, so the electrons' masses may differ from these."]}, "run_times": {"this_property": ["r²SCAN single point with band energies (8 atoms, 72 k-points, bands at 32 k-points): 8 s on 4 vCPUs (AMD EPYC).", "r²SCAN single point with band energies, 4 runs (8 atoms, 72 k-points): from 10 s (bands at 169 k-points) to 17 s (bands at 320 k-points) on 16 vCPUs (Intel Xeon), summing to 51 s.", "BoltzTraP2, band interpolation and Boltzmann transport (8 atoms, 4 bands, 341 irreducible k-points): 6 s on 4 vCPUs (AMD EPYC).", "Together these used 15 vCPU-minutes."]}}